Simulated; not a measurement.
{"material": "amorphous SiO₂/largely crystalline HfO₂ with an oxide layer of 75% Sn and 25% Ti", "family": "dipole layers between amorphous silica and largely crystalline hafnia", "design": {"dopant": "Ti", "codopant": "Sn", "share": 75}, "added_cations_1e14_per_cm2": {"Sn": 5.44, "Ti": 1.81}, "method": "Learned potentials made this structure. NEP89 quenched the two films, and PET-MAD relaxed them, and then, with every mass set to 25 u, melted the middle of the stack at 5000 K, held it at 3200 K for 4.5 ps, cooled it to 1400 K in 9 ps and then to 100 K, and relaxed it. r²SCAN at 500 eV (PAW, Γ point, dipole correction) then relaxed it for up to 12 steps, towards 0.12 eV/Å. Atoms tagged 0 stayed where the potentials put them, and those tagged 2 moved as one body. The undoped stacks' and crystalline oxides' values were calculated beforehand in the DFT code, with the same PAW files. A threshold shift is the vacuum step of a blank, which is the same stack with a layer of HfO₂, less this stack's.", "check_against_measurements": "This method missed its check: for six elements, differences between mean shifts were 0.32 V off, where 0.25 was allowed and predicting no change gives 0.44. That supports a large change's direction, and not its size. The other quantities are unchecked. No measured shift was compared for Sn. Measured with Ti alone, in other stacks: about +0.25 V for 1 nm of its oxide (Maeng et al., Applied Physics Letters 96, 082905, 2010).", "limits": "There is no silicon channel, gate metal or fixed charge, and the layer was put at the interface by hand. The potentials have no explicit long-range electrostatics. PET-MAD's energies favour large dipoles more than r²SCAN's do, so it probably exaggerates differences between layers. The slab's free faces can set its gap. The melt's height is fixed by an assumed volume for each oxide, which the added thickness mostly repeats.", "note": "This is one small glass. Its step scatters from glass to glass by 0.6 to 1.2 V, depending on the layer, so only the mean of many is a prediction. A state's shares are as the DFT code divides it among the atoms, and another division would give other shares.", "zero_of_the_shifts": "The blank only adds HfO₂ to HfO₂, which should shift nothing, yet its vacuum step lies 0.26 ± 0.05 V from that of the stack with no layer, for an unknown cause. So the zero of these shifts is unsure by about that much, and those from the blank were mostly more negative than the measured ones. This layer's mean shift is negative from the blank and positive from the stack with no layer, so the calculation doesn't show which way it moves a threshold.", "threshold_shift_of_all_cells_V": {"mean": -0.177, "standard_error": 0.064, "cells": 120, "mean_from_the_stack_with_no_layer": 0.059}, "r2SCAN": {"vacuum_step_hafnia_less_silica_eV": -1.148, "slab_gap_eV": 3.007, "highest_filled_state_shares": {"O": 0.95, "Si": 0.0, "Hf": 0.04, "Sn": 0.01, "Ti": 0.0}, "lowest_empty_state_shares": {"O": 0.25, "Si": 0.01, "Hf": 0.02, "Sn": 0.06, "Ti": 0.66}, "threshold_shift_V": -0.396, "largest_force_left_eV_per_angstrom": 0.974, "dopants": {"Sn": {"effective_coordination_number": 5.09, "oxygen_bond_angstrom": 2.026, "share_of_its_oxygens_on_Si": 0.31, "share_of_its_oxygens_on_Hf": 0.66}, "Ti": {"effective_coordination_number": 3.73, "oxygen_bond_angstrom": 1.806, "share_of_its_oxygens_on_Si": 0.29, "share_of_its_oxygens_on_Hf": 0.14}}, "Si_O_Si_bridges": 41, "oxygens_on_one_Si": 14, "O_O_bonds": 0}, "structure_from_the_learned_potentials": {"cell_angstrom": [10.5, 10.5, 29.0], "elements": "O Si Si Si O O O Si O O O O O O O Si O O Si Si O O Si O O Si O O Si O Si O Si O Si O O O Si O O O O O Si Si O O O Si O O O O Si O O Si O O O O O Si O Si O Si Si Si O O O O O Hf O Hf O O Hf Hf Hf Hf Hf O O O Hf O O O O Hf O Hf O O O O O O O O O O O O O Hf O Hf Hf O Hf Hf O O O O Hf Hf O O O Hf O O Hf O Hf Hf Hf O O O Hf O O O O Hf O O O O Sn Sn O Sn O O O Sn O O Ti O O O Sn Sn O Ti O O O O", "tags": "111010100110101011000100100011101000011111101111011010101000010100111010111121111111212121222221221212221222122122211111211122211122221122122121111111111111111111111111", "positions_angstrom": [[8.032, 0.007, 15.11], [7.339, 8.864, 10.224], [6.612, 6.171, 15.647], [6.634, 8.382, 7.335], [8.26, 3.045, 15.55], [3.826, 2.789, 8.649], [9.783, 9.639, 12.985], [9.465, 2.589, 8.102], [0.504, 2.255, 7.638], [1.026, 7.62, 12.836], [1.959, 9.833, 12.289], [0.215, 10.23, 7.596], [6.028, 8.363, 11.046], [9.564, 5.928, 5.915], [7.778, 10.39, 10.657], [0.152, 10.073, 5.96], [0.261, 3.702, 10.674], [6.564, 3.139, 13.299], [8.408, 1.641, 5.666], [4.251, 2.934, 7.11], [5.741, 6.997, 7.336], [7.182, 9.064, 13.147], [5.97, 5.375, 7.257], [7.142, 5.053, 6.194], [8.484, 7.732, 10.229], [5.689, 0.572, 5.928], [8.088, 7.968, 6.791], [10.138, 7.206, 8.225], [10.488, 2.154, 10.577], [0.209, 6.212, 10.545], [6.41, 4.11, 10.248], [8.391, 1.663, 7.3], [3.536, 3.559, 10.102], [6.766, 9.087, 8.777], [2.854, 0.858, 5.973], [1.548, 0.157, 5.301], [4.211, 0.313, 5.258], [1.178, 1.18, 9.822], [10.05, 7.487, 9.839], [7.227, 4.904, 11.43], [4.869, 4.28, 10.613], [4.436, 8.86, 13.125], [3.279, 2.4, 11.202], [4.683, 4.481, 6.81], [0.562, 8.98, 12.178], [5.772, 9.256, 12.356], [8.902, 4.418, 13.409], [9.219, 2.076, 9.616], [3.076, 2.492, 6.048], [9.513, 3.681, 14.746], [2.443, 4.757, 10.254], [6.43, 4.784, 8.693], [0.257, 8.784, 10.568], [9.149, 4.119, 7.706], [7.302, 4.538, 13.04], [2.651, 0.53, 7.583], [6.889, 7.763, 15.673], [9.586, 7.378, 6.692], [9.504, 0.503, 5.267], [8.792, 3.213, 5.267], [6.974, 1.133, 5.077], [6.778, 2.474, 10.528], [6.045, 9.573, 6.422], [6.986, 1.119, 11.42], [5.433, 1.809, 6.964], [8.686, 4.574, 6.212], [0.115, 1.53, 12.031], [8.352, 10.104, 13.558], [1.088, 5.011, 11.16], [1.196, 0.878, 8.217], [10.435, 4.854, 15.45], [10.424, 8.464, 5.795], [8.275, 2.37, 20.194], [3.001, 10.136, 17.866], [5.372, 10.327, 19.862], [6.831, 1.88, 14.851], [10.173, 1.229, 22.108], [3.362, 3.78, 19.855], [4.886, 7.82, 20.287], [3.223, 5.052, 17.947], [4.392, 3.639, 16.864], [10.335, 6.294, 19.892], [10.1, 9.615, 19.785], [6.818, 8.677, 19.627], [6.673, 5.008, 23.496], [1.572, 2.45, 20.239], [4.925, 8.96, 23.861], [5.131, 2.624, 15.447], [4.925, 7.592, 22.391], [3.314, 2.479, 18.181], [3.169, 3.758, 21.911], [6.673, 6.476, 22.102], [10.177, 3.757, 21.914], [10.173, 5.006, 23.499], [3.171, 1.228, 22.105], [1.256, 4.94, 17.298], [4.92, 3.711, 23.861], [1.426, 8.957, 23.862], [7.911, 5.673, 16.6], [10.172, 6.476, 22.106], [4.893, 2.437, 20.297], [1.425, 3.71, 23.873], [1.422, 0.899, 23.923], [8.423, 0.903, 23.922], [1.044, 7.751, 20.32], [8.42, 6.155, 23.92], [6.68, 3.755, 21.913], [4.924, 0.901, 23.915], [8.927, 4.76, 19.579], [4.924, 2.342, 22.39], [6.681, 9.005, 21.907], [10.144, 3.011, 19.635], [1.422, 7.591, 22.388], [1.422, 6.153, 23.92], [8.424, 7.594, 22.388], [9.068, 7.543, 16.794], [10.258, 6.297, 17.864], [6.688, 6.624, 18.862], [0.228, 3.295, 17.739], [8.738, 7.738, 20.192], [10.173, 10.254, 23.494], [3.575, 9.348, 19.727], [1.666, 10.212, 19.982], [2.783, 1.275, 13.965], [3.175, 6.477, 22.106], [6.676, 10.257, 23.492], [10.175, 9.006, 21.907], [0.092, 8.866, 17.769], [6.583, 1.425, 19.432], [10.265, 1.018, 18.969], [1.422, 2.344, 22.397], [8.425, 2.346, 22.395], [3.172, 10.253, 23.492], [8.428, 3.711, 23.872], [4.657, 5.227, 19.962], [6.158, 3.394, 18.125], [3.172, 5.006, 23.497], [6.677, 1.228, 22.103], [1.212, 4.871, 19.554], [4.925, 6.154, 23.923], [8.427, 8.96, 23.864], [4.619, 6.577, 18.538], [3.172, 9.005, 21.906], [5.316, 5.628, 16.526], [5.599, 0.375, 11.934], [6.68, 5.625, 14.117], [1.758, 1.144, 18.473], [6.475, 9.603, 16.58], [2.922, 7.681, 18.531], [7.37, 4.863, 18.451], [1.731, 6.677, 16.025], [0.086, 2.506, 14.437], [9.772, 7.601, 15.018], [1.931, 8.537, 17.029], [6.611, 0.902, 17.469], [2.462, 3.709, 15.898], [3.734, 10.053, 14.318], [1.34, 1.038, 16.48], [7.961, 8.886, 17.771], [7.875, 1.086, 12.87], [0.685, 6.366, 14.266], [2.073, 1.234, 12.083], [8.076, 10.281, 19.91], [1.662, 2.193, 15.248], [5.318, 10.481, 15.121], [1.249, 5.028, 12.776], [2.697, 9.097, 15.292], [5.348, 8.604, 17.94]]}, "structure_after_r2SCAN": {"cell_angstrom": [10.5, 10.5, 29.0], "elements": "O Si Si Si O O O Si O O O O O O O Si O O Si Si O O Si O O Si O O Si O Si O Si O Si O O O Si O O O O O Si Si O O O Si O O O O Si O O Si O O O O O Si O Si O Si Si Si O O O O O Hf O Hf O O Hf Hf Hf Hf Hf O O O Hf O O O O Hf O Hf O O O O O O O O O O O O O Hf O Hf Hf O Hf Hf O O O O Hf Hf O O O Hf O O Hf O Hf Hf Hf O O O Hf O O O O Hf O O O O Sn Sn O Sn O O O Sn O O Ti O O O Sn Sn O Ti O O O O", "tags": "111010100110101011000100100011101000011111101111011010101000010100111010111121111111212121222221221212221222122122211111211122211122221122122121111111111111111111111111", "positions_angstrom": [[8.441, -0.063, 14.941], [7.45, 8.855, 10.177], [7.297, 6.153, 15.551], [6.634, 8.382, 7.335], [9.156, 2.911, 15.215], [3.826, 2.789, 8.649], [9.927, 9.497, 12.767], [9.465, 2.589, 8.102], [0.504, 2.255, 7.638], [1.467, 7.815, 12.71], [2.027, 10.205, 12.244], [0.215, 10.23, 7.596], [6.183, 8.277, 11.016], [9.564, 5.928, 5.915], [7.87, 10.386, 10.588], [0.152, 10.073, 5.96], [0.518, 3.65, 10.809], [7.156, 3.199, 13.334], [8.408, 1.641, 5.666], [4.251, 2.934, 7.11], [5.741, 6.997, 7.336], [7.328, 8.986, 13.11], [5.97, 5.375, 7.257], [7.142, 5.053, 6.194], [8.654, 7.808, 10.245], [5.689, 0.572, 5.928], [8.088, 7.968, 6.791], [10.138, 7.206, 8.225], [10.522, 2.161, 10.564], [0.295, 6.187, 10.51], [6.469, 4.08, 10.244], [8.391, 1.663, 7.3], [3.572, 3.544, 10.11], [6.766, 9.087, 8.777], [2.854, 0.858, 5.973], [1.548, 0.157, 5.301], [4.211, 0.313, 5.258], [1.1, 1.137, 9.8], [10.201, 7.506, 9.82], [7.42, 4.866, 11.333], [4.941, 4.171, 10.684], [4.578, 8.77, 13.092], [3.105, 2.452, 11.195], [4.683, 4.481, 6.81], [0.851, 9.107, 12.031], [5.91, 9.163, 12.319], [9.424, 4.513, 13.149], [9.225, 2.264, 9.645], [3.076, 2.492, 6.048], [10.219, 3.795, 14.381], [2.574, 4.826, 10.11], [6.43, 4.784, 8.693], [0.542, 8.781, 10.437], [9.149, 4.119, 7.706], [7.794, 4.588, 12.91], [2.651, 0.53, 7.583], [7.535, 7.755, 15.586], [9.586, 7.378, 6.692], [9.504, 0.503, 5.267], [8.792, 3.213, 5.267], [6.974, 1.133, 5.077], [6.81, 2.433, 10.538], [6.045, 9.573, 6.422], [7.061, 1.071, 11.381], [5.433, 1.809, 6.964], [8.686, 4.574, 6.212], [-0.069, 1.487, 11.993], [8.548, 10.003, 13.372], [1.286, 5.056, 11.087], [1.196, 0.878, 8.217], [11.094, 4.906, 15.213], [10.424, 8.464, 5.795], [8.916, 2.65, 19.882], [3.561, 10.241, 17.694], [6.037, 10.461, 19.546], [7.496, 1.921, 14.845], [10.918, 1.405, 21.899], [4.173, 3.908, 19.654], [5.574, 7.915, 20.06], [3.936, 5.186, 17.934], [5.158, 3.769, 16.709], [11.045, 6.572, 19.668], [10.776, 9.888, 19.639], [7.503, 8.873, 19.414], [7.418, 5.184, 23.287], [2.33, 2.693, 20.033], [5.67, 9.136, 23.652], [5.706, 2.646, 15.325], [5.67, 7.768, 22.182], [4.053, 2.608, 18.038], [3.914, 3.933, 21.702], [7.418, 6.651, 21.893], [10.922, 3.933, 21.705], [10.918, 5.182, 23.29], [3.916, 1.404, 21.896], [1.969, 5.16, 17.186], [5.665, 3.886, 23.652], [2.171, 9.132, 23.653], [8.488, 5.622, 16.558], [10.917, 6.652, 21.897], [5.662, 2.592, 20.089], [2.17, 3.885, 23.664], [2.167, 1.075, 23.714], [9.168, 1.079, 23.713], [1.861, 7.914, 20.149], [9.164, 6.33, 23.711], [7.425, 3.931, 21.704], [5.669, 1.077, 23.706], [9.602, 5.045, 19.508], [5.669, 2.518, 22.181], [7.426, 9.181, 21.698], [10.846, 3.299, 19.412], [2.167, 7.767, 22.179], [2.167, 6.329, 23.711], [9.169, 7.769, 22.179], [9.494, 7.553, 16.76], [10.972, 6.492, 17.673], [7.49, 6.915, 18.54], [0.93, 3.523, 17.535], [9.45, 7.995, 19.996], [10.918, 10.429, 23.285], [4.214, 9.452, 19.508], [2.376, 10.42, 19.877], [3.28, 1.47, 13.92], [3.92, 6.653, 21.897], [7.42, 10.432, 23.283], [10.92, 9.181, 21.698], [0.679, 9.047, 17.777], [7.311, 1.567, 19.086], [10.971, 1.277, 18.858], [2.167, 2.52, 22.188], [9.17, 2.522, 22.186], [3.917, 10.428, 23.283], [9.173, 3.887, 23.663], [5.867, 5.177, 19.457], [6.955, 3.414, 17.825], [3.917, 5.181, 23.288], [7.422, 1.403, 21.894], [1.829, 5.073, 19.376], [5.67, 6.329, 23.714], [9.172, 9.135, 23.655], [5.322, 6.793, 18.241], [3.917, 9.18, 21.696], [5.911, 5.746, 16.343], [5.712, 0.286, 11.92], [7.275, 5.695, 13.998], [2.465, 1.327, 18.362], [7.011, 9.657, 16.318], [3.561, 7.774, 18.307], [7.772, 4.952, 18.798], [2.446, 6.804, 15.841], [0.986, 2.753, 13.975], [10.374, 7.68, 15.078], [2.436, 8.655, 16.898], [7.28, 1.028, 17.095], [3.236, 3.982, 15.811], [4.046, 10.165, 14.169], [1.974, 1.358, 16.407], [8.522, 9.11, 17.565], [7.977, 0.995, 12.814], [1.275, 6.568, 14.159], [1.877, 1.621, 12.426], [8.739, 10.518, 19.666], [2.383, 2.515, 15.22], [5.617, 10.399, 15.03], [1.638, 5.207, 12.655], [2.826, 9.399, 15.123], [5.878, 8.721, 17.667]]}, "run_times": ["melt and quench of 2 cells with the learned potential PET-MAD, 64 runs (168 atoms): 2,033 to 5,583 s each on 4 vCPUs (AMD EPYC, Intel Xeon).", "r²SCAN relaxation, 127 runs (168 atoms): 109 to 1,089 s each on 16 vCPUs (AMD EPYC, Intel Xeon).", "HSE06 single point, 3 runs (168 atoms): 490 to 1,494 s each on 16 vCPUs (AMD EPYC, Intel Xeon)."]}